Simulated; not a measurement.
{"property": "formation energy and charge levels of a defect in a 2D semiconductor or insulator", "host": "monolayer MoSe₂ (2H)", "formula": "MoSe2", "defect": "an interstitial of Pt inside the layer", "symbol": "Pt_i", "series": ["Interstitials in monolayer MoSe₂, with what is put in changing", "Monolayers with Pt as an interstitial, with the host changing"], "method": "Plane-wave PAW DFT in our DFT code, on a free-standing monolayer that repeats only in its plane, with no symmetry and no vibrations. r²SCAN+rVV10 made 120 rough relaxations in a cell of 48 sites at one k-point, from different sites, remade bonds, random moves and net spins, and from the lowest neutral shapes among 120 relaxations in a learned potential. The search had no starts from the learned potential PET-MAD. In 3,051 other cases its starts gave a neutral form over 0.1 eV (4% of a typical gap) below the other first starts' in 1.0%, and such a form of another defect in 2.4%. That test covered only neutral states. r²SCAN+rVV10 relaxed the lowest few at each charge in the main cell of 108 sites at Γ, and HSE06, which has no dispersion here, relaxed the lowest few of those, and each charge's shape at the next. r²SCAN+rVV10 also tried HSE06's lowest. rev-vdW-DF2 relaxed only r²SCAN+rVV10's lowest, or failing that HSE06's. Each of these three functionals has its own lattice, which is held. Forces were brought under 0.025 eV/Å. The charges from −2 to +2 were tried. The screened hybrid is a single point on HSE06's structure. It is r²SCAN with a share of exact exchange that follows the sheet's calculated screening, from 6% at short range to 100% at long range. Spin–orbit coupling is only in the values that name it, which are single points with any moment along the normal. Each listed charge's lowest state in the main cell was tested by our DFT code's search for lower electronic states. A charged cell is corrected to a lone defect by our own form of the dielectric-slab correction (after Komsa and others, Phys. Rev. X 4, 031044), with r²SCAN+rVV10's static polarisabilities and the far atoms' potentials.", "lab_check_and_known_error": "This kind missed its lab check for levels, sites and ionisation energies, and passed it for the type of doping. The levels were measured by tunnelling in Mo and W dichalcogenides on substrates, while these sheets are free, and are themselves uncertain by 0.1 to 0.35 eV. With spin–orbit shifts added, HSE06's one-electron levels missed 21 measured depths by 0.30 eV on average (14% of the gap, against a mark of 10%), mostly by being shallower, and ordered 87% of clearly different pairs rightly. Its charge transition levels missed 12 by 0.29 eV (15%), the screened hybrid's by 0.27 (14%), and both ordered only 55% rightly. HSE06 had the measured type of doping in 24 of 26 cases, and the site, shape or spin in 10 of 14, some of them measured on thicker crystals, and two hosts' ionisation energies missed by 3% on average. Before doubtful measurements were set aside those were 25 of 29, 10 of 15 and, for three hosts, 6%. No formation energy was checked against a measurement. In r²SCAN+rVV10, and mostly in Mo and W dichalcogenides, a cell about twice as large moved formation energies and levels by 0.02 eV on average (under 1% of the mean energy or gap), though a shallow carrier's can move by 0.2. In that functional VASP repeated 49 formation energies to 0.02 eV on average (0.7% of their mean size), and 99 levels to under 0.01 eV (0.3% of the gap). In 59 cases from across this kind, a search with three times the starts found an HSE06 state that was over 0.1 eV lower (4% of a typical gap) at 10 of 195 charges, by up to 0.85 eV, though at none in a Mo or W dichalcogenide.", "definitions": "A defect counts as named while its guests stay near their sites and no other atom leaves its own by most of a bond. Other defects of the same atoms, such as swaps, weren't searched in full. Charge transition levels are thermodynamic, between the lowest shapes and spins found at each charge, and include the weakly screened energy of charging a sheet in vacuum. Of the band gaps, only the screened hybrid's and G₀W₀'s have that energy too, so a level just beyond another method's edge (a negative depth) can be inside a free sheet's gap. The screened hybrid's depths can be a few tenths of an eV too large, as its gap is mostly wider than G₀W₀'s and lacks spin–orbit coupling. A substrate or a dielectric would narrow the gap, and make donors and acceptors shallower. A carrier spreads over the cell if its mean weight on the outer half of the atoms is over 60% of that on all. A charge that is only such a carrier isn't counted, and a method that doesn't hold a charge has no value for its levels. A defect that is positive at mid-gap acts as a donor, and one that is negative as an acceptor, while a neutral one may still be a deep trap. There two charges are given where a level lies within 0.1 eV, and a neutral defect's spread carrier counts as given up. The screening length is 2π times the in-plane polarisability. One-electron levels are Kohn–Sham eigenvalues above that method's valence band, aligned by the far atoms with no charge correction. They're among the ten bands on either side of the last filled one, less those that spread over the cell. Without spin or spin–orbit coupling each holds two electrons. HSE06's solid reservoirs have r²SCAN+rVV10's cells, which are scaled to its own minimum unless they hold layers, chains or molecules. In a limit that is rich in one of the host's elements, the monolayer sets the other's, and no further compound is considered. A method in which the monolayer is unstable against its elements has no such limits. Heights count from the bent sheet, and nearest atoms are in Å from the defect's middle, with z along the normal. Moments are Hirshfeld's. A small v is a vacancy.", "notes": ["HSE06 suits metals poorly, so its formation energies that rest on metallic Pt are less sure, though the levels don't rest on that. In HSE06, r²SCAN+rVV10 and rev-vdW-DF2 that metal has a cohesion of about 4.9, 6.1 and 5.9 eV an atom.", "In HSE06 and r²SCAN+rVV10 neutral Pt_i is metastable, since the same atoms are lower as another defect, which is described at the end. No barrier between them was calculated, and no other neutral value is of that form.", "Pt_i(-1) has opposed moments in HSE06, which favours them, so it may be a broken-symmetry stand-in for the true spin state. Its largest moment is 0.6 μB there, and 0.4 in r²SCAN+rVV10.", "At the charge -2, the Pt is lower in a hollow near the surface, which is another centre than at the other charges, so the levels and the stable charges leave it out."], "host_values": {"lattice_constants_Å": {"HSE06": [3.281], "r²SCAN+rVV10": [3.304], "rev-vdW-DF2": [3.304]}, "bonds_in_HSE06_Å": {"Mo–Se": [2.51]}, "band_gap_eV": {"HSE06": 1.98, "screened hybrid": 2.44, "r²SCAN+rVV10": 1.57, "rev-vdW-DF2": 1.49, "r²SCAN+rVV10 with spin–orbit coupling": 1.46, "G₀W₀ from r²SCAN, on HSE06's structure": 2.18}, "valence_band_from_the_vacuum_eV": {"HSE06": -5.72, "screened hybrid": -5.99, "r²SCAN+rVV10": -5.58, "rev-vdW-DF2": -5.53, "r²SCAN+rVV10 with spin–orbit coupling": -5.48}, "static_screening_length_in_r²SCAN+rVV10_Å": 49.5, "carriers_trapped_by_the_perfect_sheet": {"about": "In the same cells and methods, the sheet with no defect was searched for a pair of holes or of electrons that traps itself, from joined atoms and broken bonds, and in HSE06 for a single carrier, from a few distortions. A positive depth means that they are lower trapped than in the band, and a negative one that the state is metastable. No barrier to trapping was calculated, and none of this was checked against a measurement.", "states": [{"carriers": "an electron", "structure_in_HSE06": "No bond is made or broken. The largest moment is 0.53 μB, on Mo.", "transition": "(0/-1)", "below_the_conduction_band_eV": {"HSE06": -0.29, "screened hybrid": -0.07}}]}, "formation_energy_eV_per_formula_unit": {"HSE06": -2.31, "r²SCAN+rVV10": -2.05, "rev-vdW-DF2": -1.85}}, "formation_energy_when_neutral_eV": {"caution": "Some of these results are doubtful; see the notes after them.", "from fcc Pt": {"HSE06": 4.91, "r²SCAN+rVV10": 5.01, "rev-vdW-DF2": 4.98}, "notes_on_the_results": {"caution": ["At the charge 0 the same atoms were 2.2 eV lower as another defect, in HSE06, which isn't counted."]}}, "energy_released_as_the_free_neutral_atom_joins_the_sheet_eV": {"HSE06": -0.06, "r²SCAN+rVV10": 1.09, "rev-vdW-DF2": 0.93}, "charge_with_the_Fermi_level_at_mid_gap": {"HSE06": "0", "screened hybrid": "0", "r²SCAN+rVV10": "0", "rev-vdW-DF2": "0"}, "charges_stable_within_the_gap": {"HSE06": [1, 0, -1], "screened hybrid": [2, 1, 0, -1]}, "charge_transition_levels": [{"transition": "(+2/+1)", "caution": "Some of these results are doubtful; see the notes after them.", "from_the_vacuum_eV": {"HSE06": -5.83, "screened hybrid": -5.73, "r²SCAN+rVV10": -5.87, "rev-vdW-DF2": -5.75, "r²SCAN+rVV10 with spin–orbit coupling": -5.88}, "above_the_valence_band_eV": {"HSE06": -0.1, "screened hybrid": 0.25, "r²SCAN+rVV10": -0.29, "rev-vdW-DF2": -0.22, "r²SCAN+rVV10 with spin–orbit coupling": -0.4}, "below_the_conduction_band_eV": {"HSE06": 2.08, "screened hybrid": 2.18, "r²SCAN+rVV10": 1.86, "rev-vdW-DF2": 1.71, "r²SCAN+rVV10 with spin–orbit coupling": 1.86}, "notes_on_the_results": {"caution": ["At the charge +2 the same atoms were 0.3 eV lower as another defect, in r²SCAN+rVV10's rough search, which isn't counted. At the charge +1 the same atoms were 0.6 eV lower as another defect, in r²SCAN+rVV10's rough search, which isn't counted."]}}, {"transition": "(+1/0)", "caution": "Some of these results are doubtful; see the notes after them.", "from_the_vacuum_eV": {"HSE06": -5.07, "screened hybrid": -5.07, "r²SCAN+rVV10": -5.12, "rev-vdW-DF2": -5.19, "r²SCAN+rVV10 with spin–orbit coupling": -5.12}, "above_the_valence_band_eV": {"HSE06": 0.65, "screened hybrid": 0.91, "r²SCAN+rVV10": 0.46, "rev-vdW-DF2": 0.35, "r²SCAN+rVV10 with spin–orbit coupling": 0.37}, "below_the_conduction_band_eV": {"HSE06": 1.32, "screened hybrid": 1.52, "r²SCAN+rVV10": 1.11, "rev-vdW-DF2": 1.15, "r²SCAN+rVV10 with spin–orbit coupling": 1.1}, "notes_on_the_results": {"caution": ["At the charge +1 the same atoms were 0.6 eV lower as another defect, in r²SCAN+rVV10's rough search, which isn't counted. At the charge 0 the same atoms were 2.2 eV lower as another defect, in HSE06, which isn't counted."]}}, {"transition": "(0/-1)", "caution": "Some of these results are doubtful; see the notes after them.", "from_the_vacuum_eV": {"HSE06": -4.22, "screened hybrid": -4.15, "r²SCAN+rVV10": -4.17, "rev-vdW-DF2": -4.14, "r²SCAN+rVV10 with spin–orbit coupling": -4.17}, "above_the_valence_band_eV": {"HSE06": 1.5, "screened hybrid": 1.84, "r²SCAN+rVV10": 1.41, "rev-vdW-DF2": 1.39, "r²SCAN+rVV10 with spin–orbit coupling": 1.31}, "below_the_conduction_band_eV": {"HSE06": 0.47, "screened hybrid": 0.6, "r²SCAN+rVV10": 0.16, "rev-vdW-DF2": 0.1, "r²SCAN+rVV10 with spin–orbit coupling": 0.15}, "notes_on_the_results": {"caution": ["At the charge 0 the same atoms were 2.2 eV lower as another defect, in HSE06, which isn't counted. At the charge -1 the same atoms were 1.0 eV lower as another defect, in HSE06, which isn't counted."]}}], "agreement_of_the_methods": "HSE06, r²SCAN+rVV10 and rev-vdW-DF2 agree on the sign of the formation energy from the elements, and span 0.10 eV, or 2% of the largest. HSE06, screened hybrid, r²SCAN+rVV10 and rev-vdW-DF2 agree on its charge at mid-gap. From the vacuum, the 4 functionals' (+2/+1) levels span 0.14 eV, or 7% of HSE06's gap. From the vacuum, the 4 functionals' (+1/0) levels span 0.12 eV, or 6% of HSE06's gap. From the vacuum, the 4 functionals' (0/-1) levels span 0.08 eV, or 4% of HSE06's gap.", "states": [{"charge": 2, "method": "HSE06", "net_spin_μB": 0, "structure": "One Mo lies 0.23 Å from the sheet's middle plane, in a hollow, with 1 Pt at 2.45 Å, 2 Mo at 2.48 Å and 6 Se at 2.50 (×2), 2.63 (×2), 2.65 and 2.67 Å. One Pt lies 0.73 Å along the normal and 0.64 Å sideways from a site of Mo, with 4 Se at 2.41 (×2) and 2.56 (×2) Å and 3 Mo at 2.45 and 2.84 (×2) Å. From it, that site's other neighbours are 2 Se at 3.66 Å. The sheet bends by 0.2 Å across the cell.", "Bader_charges_e": ["Mo +1.03", "Pt -0.36"], "one_electron_levels_in_the_gap_eV": {"HSE06": ["1.11: empty, 62% on Mo, 31% on Se, 7% on Pt", "1.38: empty, 53% on Mo, 35% on Se, 12% on Pt", "1.51: empty, 67% on Mo, 27% on Se, 6% on Pt", "1.74: empty, 76% on Mo, 24% on Se", "1.95: empty, 62% on Mo, 36% on Se"], "r²SCAN+rVV10 with spin–orbit coupling": ["0.64 (×2): empty", "0.89 (×2): empty", "1.01 (×2): empty", "1.21 (×2): empty", "1.40 (×2): empty", "1.43 (×2): empty"]}, "charge_correction_eV": 2.86, "nearest_atoms": ["Mo -0.96 0.55 -0.28", "Pt 0.96 -0.55 0.78", "Se 2.05 -1.19 -1.27", "Se 2.58 -1.49 2.28", "Mo -1.20 3.02 -0.18", "Mo -3.21 -0.47 -0.18", "Se 0.42 1.95 -1.83", "Se -1.48 -1.34 -1.83", "Se 0.37 1.80 1.62", "Se -1.38 -1.22 1.62", "Se -2.85 1.64 -1.79", "Se -2.78 1.60 1.36", "Mo 3.75 -0.32 0.30", "Mo 2.15 -3.09 0.30", "Mo 2.06 2.71 0.01", "Mo -1.32 -3.14 0.01", "Se 3.67 1.75 1.77", "Se 0.32 -4.05 1.77"], "next_states_found": [{"higher_by_eV": {"HSE06": 0.2}, "net_spin_μB": 0, "structure": "One Mo lies in the sheet's middle plane, in a hollow, with 3 Mo at 2.46, 2.50 and 3.54 Å, 1 Pt at 2.47 Å and 6 Se at 2.48 (×2), 2.61 (×2) and 2.64 (×2) Å. One Pt lies 1.01 Å sideways from a site of Mo, with 4 Se at 2.38 (×2) and 2.52 (×2) Å and 4 Mo at 2.47, 2.69, 2.76 and 3.28 Å. From it, that site's other neighbours are 2 Se at 3.67 Å. Of the host's atoms, these have drawn together: Mo–Mo from 3.28 to 2.93 Å."}, {"higher_by_eV": {"HSE06": 0.29}, "net_spin_μB": 2, "structure": "One Mo lies in the sheet's middle plane, in a hollow, with 1 Pt at 2.46 Å, 3 Mo at 2.47, 2.50 and 3.67 Å and 6 Se at 2.48 (×2) and 2.62 (×4) Å. One Pt lies 1.12 Å sideways from a site of Mo, with 4 Se at 2.39 (×2) and 2.52 (×2) Å and 3 Mo at 2.46 and 2.69 (×2) Å. From it, that site's other neighbours are 2 Se at 3.68 Å."}]}, {"charge": 1, "method": "HSE06", "net_spin_μB": 1, "structure": "One Mo lies in the sheet's middle plane, in a hollow, with 1 Pt at 2.45 Å, 6 Se at 2.47 (×2) and 2.63 (×4) Å and 3 Mo at 2.47, 2.50 and 3.63 Å. One Pt lies 1.09 Å sideways from a site of Mo, with 4 Se at 2.38 (×2) and 2.51 (×2) Å and 4 Mo at 2.45, 2.66, 2.70 and 3.47 Å. From it, that site's other neighbours are 2 Se at 3.69 Å.", "largest_moments_μB": ["Mo 0.56", "Mo 0.21", "Mo 0.18", "Mo 0.07"], "Bader_charges_e": ["Mo +1.03", "Pt -0.29"], "one_electron_levels_in_the_gap_eV": {"HSE06": ["0.10: up, filled, 72% on Mo, 27% on Se", "0.40: up, filled, 62% on Mo, 29% on Se, 9% on Pt", "1.34: up, empty, 68% on Mo, 28% on Se", "1.55: up, empty, 51% on Mo, 36% on Se, 14% on Pt", "1.83: up, empty, 75% on Mo, 23% on Se", "1.89: up, empty, 70% on Mo, 28% on Se", "0.31: down, filled, 65% on Mo, 29% on Se, 6% on Pt", "1.25: down, empty, 67% on Mo, 29% on Se", "1.46: down, empty, 68% on Mo, 28% on Se", "1.57: down, empty, 53% on Mo, 35% on Se, 13% on Pt", "1.87: down, empty, 75% on Mo, 22% on Se"], "r²SCAN+rVV10 with spin–orbit coupling": ["0.05: filled", "0.20: filled", "0.34: filled", "0.76: empty", "0.92: empty", "0.96: empty", "1.02 (×2): empty", "1.32: empty", "1.36: empty", "1.41 (×2): empty", "1.44: empty"]}, "charge_correction_eV": 0.74, "nearest_atoms": ["Mo -1.22 0.12 0.00", "Pt 1.22 -0.12 0.00", "Se 2.12 -1.60 1.64", "Se 2.12 -1.60 -1.64", "Mo -3.48 -0.88 0.00", "Se -1.68 -1.63 1.69", "Se -1.68 -1.63 -1.69", "Mo -1.39 2.61 0.00", "Se 0.28 1.49 1.67", "Se 0.28 1.49 -1.67", "Se -3.00 1.23 1.58", "Se -3.00 1.23 -1.58", "Mo 3.83 -0.65 0.00", "Mo 1.97 2.48 0.00", "Se 3.62 1.36 1.62", "Se 3.62 1.36 -1.62", "Mo 1.96 -3.50 0.00", "Mo -1.53 -3.50 0.00"], "next_states_found": [{"higher_by_eV": {"HSE06": 0.02}, "net_spin_μB": 1, "structure": "One Mo lies 0.22 Å from the sheet's middle plane, in a hollow, with 1 Pt at 2.45 Å, 2 Mo at 2.49 Å and 6 Se at 2.49 (×2), 2.61, 2.64 and 2.67 (×2) Å. One Pt lies 0.74 Å along the normal and 0.66 Å sideways from a site of Mo, with 4 Se at 2.39, 2.43, 2.55 and 2.57 Å and 3 Mo at 2.45, 2.82 and 2.88 Å. From it, that site's other neighbours are 2 Se at 3.63 and 3.67 Å. The sheet bends by 0.2 Å across the cell."}, {"higher_by_eV": {"HSE06": 0.41}, "net_spin_μB": 3, "structure": "One Mo lies in the sheet's middle plane, in a hollow, with 1 Pt at 2.46 Å, 2 Mo at 2.46 and 2.51 Å and 6 Se at 2.49 (×2) and 2.62 (×4) Å. One Pt lies 1.10 Å sideways from a site of Mo, with 4 Se at 2.38 (×2) and 2.54 (×2) Å and 3 Mo at 2.46, 2.69 and 2.71 Å. From it, that site's other neighbours are 2 Se at 3.66 Å."}]}, {"charge": 0, "method": "HSE06", "net_spin_μB": 0, "structure": "One Mo lies in the sheet's middle plane, in a hollow, with 1 Pt at 2.44 Å, 6 Se at 2.47 (×2) and 2.64 (×4) Å and 3 Mo at 2.47, 2.51 and 3.66 Å. One Pt lies 1.15 Å sideways from a site of Mo, with 4 Se at 2.38 (×2) and 2.50 (×2) Å and 3 Mo at 2.44, 2.64 and 2.67 Å. From it, that site's other neighbours are 2 Se at 3.69 Å.", "Bader_charges_e": ["Mo +1.04", "Pt -0.29"], "one_electron_levels_in_the_gap_eV": {"HSE06": ["0.33: filled, 68% on Mo, 28% on Se", "0.67: filled, 66% on Mo, 28% on Se, 6% on Pt", "1.47: empty, 68% on Mo, 29% on Se", "1.69: empty, 56% on Mo, 34% on Se, 11% on Pt", "1.92: empty, 72% on Mo, 24% on Se"], "r²SCAN+rVV10 with spin–orbit coupling": ["0.26 (×2): filled", "0.59 (×2): filled", "1.06 (×2): empty", "1.13 (×2): empty", "1.42 (×2): empty"]}, "nearest_atoms": ["Mo -1.28 0.29 0.00", "Pt 1.15 0.13 0.00", "Se 1.93 -1.45 -1.60", "Se 1.93 -1.45 1.60", "Se -1.72 -1.47 1.67", "Se -1.72 -1.47 -1.67", "Mo -3.54 -0.72 0.00", "Se 0.18 1.71 -1.67", "Se 0.18 1.71 1.67", "Mo -1.50 2.79 0.00", "Se -3.09 1.39 1.57", "Se -3.09 1.39 -1.57", "Mo 3.71 -0.50 0.00", "Mo 1.88 2.70 0.00", "Se 3.51 1.51 1.61", "Se 3.51 1.51 -1.61", "Mo -1.57 -3.36 0.00", "Mo 1.81 -3.41 0.00"], "next_states_found": [{"higher_by_eV": {"HSE06": 0.07}, "net_spin_μB": 0, "structure": "One Mo lies 0.21 Å from the sheet's middle plane, in a hollow, with 1 Pt at 2.46 Å, 2 Mo at 2.49 Å and 6 Se at 2.49 (×2), 2.60 (×2) and 2.68 (×2) Å. One Pt lies 0.72 Å along the normal and 0.70 Å sideways from a site of Mo, with 4 Se at 2.39, 2.42 and 2.59 (×2) Å and 3 Mo at 2.46 and 2.83 (×2) Å. From it, that site's other neighbours are 2 Se at 3.65 Å. The sheet bends by 0.2 Å across the cell. Its moments are opposed (a broken-symmetry state), so this isn't a true gap between multiplets."}, {"higher_by_eV": {"HSE06": 0.08}, "net_spin_μB": 0, "structure": "One Mo lies 0.45 Å along the normal and 0.93 Å sideways from a site of Mo, with 1 Pt at 2.40 Å, 6 Se at 2.43 (×2), 2.71, 2.82 (×2) and 2.97 Å and 4 Mo at 2.72 (×2) and 3.55 (×2) Å. From it, that site's other neighbours are 1 Se at 4.55 Å. One Pt lies 1.40 Å along the normal and 0.51 Å sideways from a site of Mo, with 4 Se at 2.30, 2.43 (×2) and 2.99 Å and 3 Mo at 2.40 and 3.06 (×2) Å. The sheet bends by 0.2 Å across the cell."}]}, {"charge": -1, "method": "HSE06", "net_spin_μB": 1, "structure": "One Mo lies in the sheet's middle plane, in a hollow, with 1 Pt at 2.44 Å, 6 Se at 2.48 (×2), 2.61 (×2) and 2.63 (×2) Å and 2 Mo at 2.48 and 2.52 Å. One Pt lies 1.14 Å sideways from a site of Mo, with 4 Se at 2.38 (×2) and 2.50 (×2) Å and 3 Mo at 2.44, 2.65 and 2.68 Å. From it, that site's other neighbours are 2 Se at 3.69 Å.", "largest_moments_μB": ["Mo 0.57", "Mo -0.45", "Mo 0.44", "Mo 0.22", "Mo 0.16"], "Bader_charges_e": ["Mo +1.03", "Pt -0.28"], "one_electron_levels_in_the_gap_eV": {"HSE06": ["0.33: up, filled, 68% on Mo, 29% on Se", "0.66: up, filled, 63% on Mo, 28% on Se, 8% on Pt", "0.96: up, filled, 70% on Mo, 28% on Se", "1.80 (×2): up, empty, 62% on Mo, 30% on Se, 8% on Pt", "0.44: down, filled, 67% on Mo, 29% on Se", "0.63: down, filled, 65% on Mo, 29% on Se, 6% on Pt", "1.76: down, empty, 67% on Mo, 29% on Se", "1.84: down, empty, 50% on Mo, 37% on Se, 13% on Pt"], "r²SCAN+rVV10 with spin–orbit coupling": ["0.32: filled", "0.39: filled", "0.65 (×2): filled", "0.93: filled", "1.21: empty", "1.26: empty", "1.30: empty", "1.41: empty"]}, "charge_correction_eV": 0.68, "nearest_atoms": ["Mo -1.29 0.30 0.00", "Pt 1.15 0.12 0.00", "Se 1.95 -1.45 1.60", "Se 1.95 -1.45 -1.60", "Se -1.74 -1.50 1.64", "Se -1.74 -1.50 -1.64", "Mo -3.56 -0.71 0.00", "Se 0.18 1.72 1.66", "Se 0.18 1.72 -1.66", "Mo -1.50 2.81 0.00", "Se -3.06 1.38 1.58", "Se -3.06 1.38 -1.58", "Mo 3.72 -0.50 0.00", "Mo 1.88 2.70 0.00", "Se 3.51 1.51 1.61", "Se 3.51 1.51 -1.61", "Mo 1.88 -3.41 0.00", "Mo -1.64 -3.40 0.00"], "next_states_found": [{"higher_by_eV": {"HSE06": 0.16}, "net_spin_μB": 1, "structure": "One Mo lies in the sheet's middle plane, in a hollow, with 6 Se at 2.49, 2.51 (×2), 2.66, 2.68 and 2.75 Å, 2 Mo at 2.52 and 2.54 Å and 1 Pt at 2.57 Å. One Pt lies 0.78 Å along the normal and 1.35 Å sideways from a site of Mo, with 4 Se at 2.37, 2.44, 2.56 and 2.60 Å and 3 Mo at 2.57, 2.60 and 2.65 Å. From it, that site's other neighbours are 3 Se at 3.19, 3.51 and 4.18 Å. The sheet bends by 0.2 Å across the cell. Its moments are opposed (a broken-symmetry state), so this isn't a true gap between multiplets."}, {"higher_by_eV": {"HSE06": 0.31}, "net_spin_μB": 3, "structure": "One Mo lies 0.19 Å from the sheet's middle plane, in a hollow, with 2 Mo at 2.49 Å, 6 Se at 2.50 (×2), 2.58 (×2), 2.62 and 2.64 Å and 1 Pt at 2.51 Å. One Pt lies 0.71 Å along the normal and 0.73 Å sideways from a site of Mo, with 4 Se at 2.38, 2.41 and 2.58 (×2) Å and 3 Mo at 2.51 and 2.81 (×2) Å. From it, that site's other neighbours are 2 Se at 3.63 Å. The sheet bends by 0.2 Å across the cell."}]}], "lowest_neutral_shapes_of_the_search": [{"method": "r²SCAN+rVV10, roughly, in the small cell", "above_the_lowest_eV": 0.0, "net_spin_μB": 0, "structure": "One Mo lies 0.47 Å along the normal and 0.92 Å sideways from a site of Mo, with 1 Pt at 2.41 Å, 6 Se at 2.43 (×2), 2.71, 2.83 (×2) and 3.03 Å and 4 Mo at 2.74 (×2), 3.54 and 3.56 Å. From it, that site's other neighbours are 1 Se at 4.56 Å. One Pt lies 1.41 Å along the normal and 0.53 Å sideways from a site of Mo, with 4 Se at 2.29, 2.42, 2.44 and 3.03 Å and 3 Mo at 2.41, 3.04 and 3.08 Å."}, {"method": "r²SCAN+rVV10, roughly, in the small cell", "above_the_lowest_eV": 0.2, "net_spin_μB": 0, "structure": "One Mo lies in the sheet's middle plane, in a hollow, with 1 Pt at 2.42 Å, 3 Mo at 2.46, 2.51 and 3.66 Å and 6 Se at 2.48 (×2) and 2.66 (×4) Å. One Pt lies 1.15 Å sideways from a site of Mo, with 4 Se at 2.39 (×2) and 2.51 (×2) Å and 3 Mo at 2.42, 2.63 and 2.66 Å. From it, that site's other neighbours are 2 Se at 3.66 Å. Of the host's atoms, these have drawn together: Mo–Mo from 3.30 to 2.92 Å."}, {"method": "r²SCAN+rVV10, roughly, in the small cell", "above_the_lowest_eV": 0.3, "net_spin_μB": 0, "structure": "One Mo lies 0.25 Å from the sheet's middle plane, in a hollow, with 1 Pt at 2.43 Å, 2 Mo at 2.49 Å and 6 Se at 2.50 (×2), 2.65 (×2) and 2.71 (×2) Å. One Pt lies 0.76 Å along the normal and 0.65 Å sideways from a site of Mo, with 4 Se at 2.40, 2.51, 2.53 and 2.55 Å and 3 Mo at 2.43 and 2.84 (×2) Å. From it, that site's other neighbours are 2 Se at 3.66 and 3.68 Å. The sheet bends by 0.1 Å across the cell."}, {"method": "r²SCAN+rVV10, roughly, in the small cell", "above_the_lowest_eV": 0.46, "net_spin_μB": 0, "structure": "One Mo lies in the sheet's middle plane, in a hollow, with 6 Se at 2.50 (×2), 2.53, 2.67 (×2) and 2.75 Å, 2 Mo at 2.52 Å and 1 Pt at 2.59 Å. One Pt lies 0.70 Å from the sheet's middle plane, in a hollow, with 4 Se at 2.39, 2.45, 2.48 and 2.60 Å and 3 Mo at 2.58 Å. A site of Mo is empty, and around it Se–Se is 3.22, 3.30, 3.34, 3.46, 3.56, 3.64, 3.74 (×2) and 4.19 Å, against 3.30 Å in the perfect sheet."}], "the_same_neutral_atoms_as_another_defect": {"lower_by_eV": {"HSE06": 2.24, "r²SCAN+rVV10": 1.9}, "method": "HSE06", "net_spin_μB": 0, "structure": "One Pt lies 1.23 Å beyond the sheet's outer plane of atoms, in line with a site of Mo along the normal, with 3 Se at 2.40 Å and 1 Mo at 2.78 Å."}, "run_times": ["r²SCAN+rVV10 single point in our DFT code (48 atoms): 16 s on 4 vCPUs (AMD EPYC).", "r²SCAN+rVV10 rough relaxations of the search, up to eight in turn, in our DFT code, 25 runs (49 atoms): 50 to 1,913 s each on 4 vCPUs (AMD EPYC, AMD EPYC 9755, Intel Xeon).", "relaxations with a learned potential, and not DFT (49 atoms): 11 s on one shared H100.", "r²SCAN+rVV10 single point in our DFT code, 7 runs (108 to 109 atoms): 47 to 290 s each on 16 vCPUs (AMD EPYC, AMD EPYC 9755).", "r²SCAN+rVV10 relaxation in our DFT code, 16 runs (109 atoms): 152 to 576 s each on 16 vCPUs (AMD EPYC 9755, Intel Xeon 6975P-C).", "HSE06 single point in our DFT code (108 atoms): 18 s on one H200.", "HSE06 relaxation in our DFT code, 18 runs (109 atoms): 13 to 53 s each on one H100.", "r²SCAN+rVV10 search for a lower electronic state in our DFT code, 9 runs (109 atoms): 699 to 1,512 s each on 16 vCPUs (AMD EPYC 9755, Intel Xeon 6975P-C).", "HSE06 search for a lower electronic state in our DFT code, 8 runs (109 atoms): 44 to 209 s each on one H100.", "screened hybrid single point in our DFT code (108 atoms): 43 s on one H200.", "screened hybrid single point with a search for a lower electronic state in our DFT code, 5 runs (109 atoms): 63 to 192 s each on one H100.", "rev-vdW-DF2 single point in our DFT code (108 atoms): 30 s on 16 vCPUs (AMD EPYC).", "rev-vdW-DF2 relaxation with a search for a lower electronic state in our DFT code, 5 runs (109 atoms): 125 to 426 s each on 16 vCPUs (AMD EPYC 9755).", "r²SCAN+rVV10 spin–orbit single point in our DFT code (108 atoms): 20 s on one H200.", "r²SCAN+rVV10 spin–orbit single point with a search for a lower electronic state in our DFT code, 5 runs (109 atoms): 26 to 70 s each on one H100."]}